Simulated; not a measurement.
{"formula": "Rb2Ag4S3", "space_group": "C2/m", "property": "point defect", "of": {"defect": "V on Ag's site", "site": ["Ag", "4i", 0.4813, 0, 0.8688]}, "method": {"name": "r²SCAN supercell at one k-point, searched from several starting structures in PBEsol, corrected for its size, and set against HSE06's band edges", "program": "VASP 6.6.1, with our DFT code for the band edges and the permittivity, and pydefect 0.10.1 for the correction", "known_error": "Twenty-nine levels of Ti to Cu, nearly all in tetrahedral semiconductors, were 0.2 eV from measured ones on average, but both in gaps of over 3.5 eV were 0.8 too high; formation energies were 0.5 eV off for Schottky and Frenkel pairs, nearly all in halides, and a like calculation of neutral oxygen vacancies was 0.8 eV off."}, "notes": ["The remaining notes are on the crystal's structure and ground state.", "r²SCAN puts Cu's and Ag's filled d levels too high, so such a compound's gap is typically 0.6 to 1.1 eV too narrow, and can close."], "caution": "Some of these results are doubtful; see the notes after them.", "structure": {"cell": {"a": 18.093, "b": 4.3, "c": 11.851, "beta": 108.39}, "sites": [["Rb", "4i", 0.1688, 0, 0.3407], ["Rb", "4i", 0.3113, 0, 0.1581], ["Ag", "4i", 0.0841, 0, 0.5833], ["Ag", "4i", 0.0873, 0, 0.0079], ["Ag", "4i", 0.4813, 0, 0.8688], ["Ag", "4i", 0.4882, 0, 0.6258], ["S", "4i", 0.0324, 0, 0.7742], ["S", "4i", 0.347, 0, 0.8929], ["S", "4i", 0.3614, 0, 0.4596]], "relaxed_in": "r²SCAN", "starting_structure": "a calculated one from the Materials Project"}, "values": {"host_band_gap_eV": 0.94, "stable_charges": [3, 2, 1], "further_charges_may_be_stable": true, "transition_levels": [{"charges": "+3/+2", "above_valence_band_eV": 0.01, "below_conduction_band_eV": 0.93}, {"charges": "+2/+1", "above_valence_band_eV": null, "below_conduction_band_eV": null}], "formation_energy_with_fermi_level_at_valence_band_top_eV": {"+4": 1.63, "+3": 1.11, "+2": 1.12, "+1": null}, "formation_energy_with_fermi_level_in_mid_gap_eV": 2.06, "growth_for_these_energies": {"favours_the_defect": "most", "chemical_potentials_from_elements_at_0_K_eV": {"V": -3.35, "Ag": 0.0}, "in_equilibrium_with": ["elemental Ag", "solid RbAgS from Alexandria", "solid RbAg₅S₃ from the Materials Project", "solid Rb₃VS₄ from the Materials Project"]}, "unpaired_electrons": {"+3": 1, "+2": 2}}, "ground_state": {"method": "r²SCAN", "program": "our DFT code", "energy_above_hull_meV_per_atom": 1, "magnetic_order": "none"}, "notes_on_the_results": {"notes": ["Charges from +4 to +2 were calculated, in a supercell of 54 atoms whose images lie 11.1 Å apart. There, at one mean-value k-point, away from Γ, VASP relaxed 19 defect structures with PBEsol, and then, with r²SCAN, the best at each charge that the defect held. A relaxation stops, often at its first step in the second functional, once it is predicted to gain under 4 meV more in the first or 8 meV in the second, and that gain is counted. One that runs out of steps may have up to 50 meV left. The size correction (after Kumagai and Oba) uses a static permittivity of 8 to 22 by axis, from our DFT code's perturbation theory with r²SCAN. That functional gives this crystal a direct gap of only 0.44 eV, so the permittivity is a rough one, from a coarse k-mesh that avoids the points of high symmetry. Of two sites it is on the one that is lowest at a charge of +4, by 0.24 eV in PBEsol. Its other charges were started only there, and on another site its levels may differ. Of the four sites that Ag has, only three were calculated.", "Aligned by the mean electrostatic potential, HSE06's valence-band top lies 0.42 eV below r²SCAN's, and its conduction-band bottom 0.10 eV above r²SCAN's, whose gap is 0.42 eV with the supercell's settings. Unless it is said below, a deep level stays put while those edges move, so its depth changes by that edge's shift.", "The level (+2/+1) isn't given: a further electron may well be held like the one before it, but this method can't show how deeply. It isn't known whether the defect can turn negative.", "At a charge of +3, with one unpaired electron and 84% of the atoms' spin on one V, it has 4 S at 2.26 to 2.32 Å and 3 Ag at 2.96 to 3.02 Å, where Ag had 3 S at 2.53 to 2.72 Å and 6 Ag at 2.92 to 3.07 Å (of which 3 Ag are now 3.15 to 3.54 Å away), and lies 0.6 Å off the site, and 2 S atoms have moved 0.8 Å towards the defect's site. At a charge of +2, with two unpaired electrons and 94% of the atoms' spin on one V, it has 4 S at 2.35 to 2.40 Å and 3 Ag at 2.99 to 3.02 Å, where Ag had 3 S at 2.53 to 2.72 Å and 6 Ag at 2.92 to 3.07 Å (of which 3 Ag are now 3.14 to 3.45 Å away), and lies 0.6 Å off the site, and 2 S atoms have moved 0.7 Å towards the defect's site.", "These energies put the crystal 1 meV per atom above its competing phases of other formulas, which is within the functional's error, so it is taken as level with them, which narrows the chemical potentials' range or fixes them.", "It didn't settle on every site, so a lower one may have been missed. Where V has a partly filled d or f shell, its levels are less sure, since r²SCAN misplaces such a shell. That near the valence-band top, and at so high a charge, (+3/+2) may not lie in the gap at all, given the error of the correction for the cell's size.", "Whether a charge more negative than +1 is stable isn't known, since that turns on an energy that this method can't give.", "These numbers aren't settled, and are only for information. With the Fermi level at the valence-band top, the formation energy came out at 1.97 eV or less at a charge of +1 and 2.89 eV or less at 0. A bound isn't a run's energy, but that of the next charge with a weakly bound carrier added.", "At a charge of +4, where it isn't stable, the last carriers may be the band's own, which only so small a cell holds near the defect. The size correction reaches 1.6 eV, so the energy at a charge of +4 is less sure. The level (+3/+2) lies inside r²SCAN's own valence band, and would leave the gap if it moved with that edge to HSE06's. Only the nearest neighbours are listed, so longer bonds may be left out."]}, "run_times": {"this_property": ["Our DFT code, r²SCAN single point (18 atoms, 24 k-points): 15 s on 4 vCPUs (AMD EPYC).", "Our DFT code, HSE06 single point, 2 runs (18 atoms, 60 k-points): 3.3 to 4.1 min each on 32 vCPUs (AMD EPYC).", "Our DFT code, r²SCAN single point with band energies (18 atoms, 60 k-points, bands at 4 k-points): 25 s on 4 vCPUs (AMD EPYC).", "Our DFT code, r²SCAN DFPT permittivity and Born charges with their ground state (18 atoms, 25 k-points): 4.7 min on 16 vCPUs (AMD EPYC).", "Our DFT code, r²SCAN DFPT Γ-point phonons with their ground state (18 atoms, 25 k-points): 23 min on 16 vCPUs (AMD EPYC).", "pydefect, finite-size charge corrections, 22 runs: 2 to 4 s each on 4 vCPUs, summing to 59 s.", "Its runs, timed or not, include those on the perfect crystal, and any on an element, but not those behind its hull of competing phases."]}}